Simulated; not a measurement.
{"formula": "MgAl", "space_group": "Cmcm", "property": "Bader charges", "method": {"name": "r²SCAN, with Bader's analysis of the density", "program": "our DFT code", "known_error": "In our tests on over 100 crystals, our DFT code's and VASP's mean charges of an element differed by 0.01 e in the median, and by about 0.3 e at most, in perchlorates, where our DFT code's match a calculation with all the electrons."}, "notes": ["A Bader charge is not an oxidation state: in a salt it's usually smaller, and in an alloy it also counts how the atoms share the space.", "Our own script averages the atoms' charges, and gives any maximum of the density on a bond between two like atoms of a non-metal or metalloid to those atoms.", "Electrons between the atoms, as in an electride, count as an atom's unless the density has a maximum there."], "caution": "The crystal's structure or ground state is in some doubt; see the notes after the results.", "values": {"mean_charges_e": {"Mg": 1.44, "Al": -1.44}, "mean_basin_volumes_Å3": {"Mg": 7.5, "Al": 31.1}}, "structure": {"cell": {"a": 3.051, "b": 10.993, "c": 4.598}, "sites": [["Mg", "4c", 0, 0.1688, 0.25], ["Al", "4c", 0, 0.4334, 0.25]], "relaxed_in": "r²SCAN", "starting_structure": "a calculated one from the Alexandria database"}, "ground_state": {"method": "r²SCAN", "program": "our DFT code", "energy_above_hull_meV_per_atom": 39, "magnetic_order": "none"}, "notes_on_the_results": {"notes": ["The remaining notes are on the crystal's structure and ground state.", "Another structure of this formula, one from the Materials Project in space group P4/mmm, lies 15 meV per atom below the crystal."]}, "run_times": {"this_property": ["Our DFT code, r²SCAN single point with Bader charges (4 atoms, 2,688 k-points): 18 s on 4 vCPUs (AMD EPYC)."]}}